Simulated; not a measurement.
{"formula": "Mn2ZnIn", "space_group": "P4/mmm", "property": "electric field gradients and quadrupole couplings", "method": {"name": "r²SCAN", "program": "dft", "known_error": "In our tests on 74 crystals, none a known magnet or with a U, 83 quadrupole couplings lay typically 10% from the measured ones, but small ones can be far off, and in four salts with nearly degenerate d orbitals Fe's Mössbauer splittings were mostly 1.6 to 3 times too large."}, "notes": ["The gradients are for atoms at rest. Vzz is the tensor's principal value of largest size. A coupling is the size of eQVzz/h, for the isotope's tabulated quadrupole moment Q (Stone, IAEA, INDC(NDS)-0833, 2021).", "Spin–orbit coupling is left out, which can move the gradients at and beside In. In our tests it moved some heavy elements' by next to nothing, and Bi's in Bi₂Se₃ by over half.", "The remaining notes are on the crystal's structure and ground state.", "A non-collinear magnetic order, of which none was calculated, may be lower.", "r²SCAN can give a metal moments that are too large, or that the real one lacks, and can choose the wrong order.", "r²SCAN's large moments on Mn made several metals' volumes over 5% too large in our tests."], "caution": "Some of these results are doubtful; see the notes after them.", "values": {"sites": {"Mn": {"Vzz_1e21_V_per_m2": 2.4, "asymmetry": 0.08, "isotope": "55Mn", "quadrupole_coupling_size_MHz": 19.1, "highest_NQR_line_MHz": 5.73}, "Zn": {"Vzz_1e21_V_per_m2": -3.36, "asymmetry": 0.0, "isotope": "67Zn", "quadrupole_coupling_size_MHz": 9.92, "highest_NQR_line_MHz": 2.98}, "In": {"Vzz_1e21_V_per_m2": 6.45, "asymmetry": 0.69, "Vzz_axis": "at right angles to c (towards a neighbouring Zn)", "isotope": "115In", "quadrupole_coupling_size_MHz": 120, "highest_NQR_line_MHz": 19.3}}}, "structure": {"cell": {"a": 4.115, "c": 3.874}, "sites": [["Mn", "2e", 0, 0.5, 0.5], ["Zn", "1a", 0, 0, 0], ["In", "1c", 0.5, 0.5, 0]], "relaxed_in": "r²SCAN", "starting_structure": "a guess, made by putting other elements into a known structure and scaling its cell"}, "ground_state": {"method": "r²SCAN", "program": "dft", "energy_above_hull_meV_per_atom": 31, "magnetic_order": "antiferromagnetic"}, "notes_on_the_results": {"notes": ["By Löwdin's projections, In's p orbital along the axis of Vzz holds 1.05 electrons, and the two across it 1.07 each on average. These counts move charge from anions to cations, so they compare only between sites with like neighbours, and to about 0.03 electron. In our tests an imbalance of under 0.2 electron followed the gradient poorly.", "At Mn and Zn, a coarser mesh of k-points may change the gradient by up to a quarter, or by 0.04 × 10²¹ V/m² where it is small.", "The gradients are those of the magnetic state, whose order, uneven filling of the orbitals or slight distortion can give a site a gradient or an asymmetry that the structure's symmetry forbids. Where it makes a site's atoms differ, the largest is given. Vzz runs from −3.36 to −1.07 at Zn. An NQR line leaves out the hyperfine field of that order, which would split it."]}, "run_times": {"this_property": ["r²SCAN single point with electric field gradients, 2 runs (16 atoms, spin-polarised): 29 s (7×7×7 k-mesh) and 51 s (9×9×9 k-mesh) on 16 vCPUs (AMD EPYC).", "r²SCAN single point (16 atoms, 768 k-points, spin-polarised): 70 s on 16 vCPUs (AMD EPYC).", "Together these used 40 vCPU-minutes."]}}